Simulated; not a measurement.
{"formula": "La3PtCu", "space_group": "P-1", "property": "plasma frequency and Fermi velocity", "method": {"name": "r²SCAN", "program": "The DFT code and BoltzTraP2 26.3.1", "known_error": "In our tests on 28 metals, its plasma frequencies missed the measured ones by 13% in the median and were mostly too high, most of all in the magnets Fe and FeSn, at 1.7 and 2.6 times the measured."}, "notes": ["BoltzTraP2 interpolated the bands from 3136 irreducible k-points. The sums over the Fermi surface are at 300 K, without spin–orbit coupling. The plasma frequency is Drude's, unscreened. All electrons are taken to have one mean free path λ, which isn't calculated. Correlations that make electrons heavier are left out.", "These are the figures of the magnetic order that is given, and can change much with that order."], "caution": "The crystal's structure or ground state is in some doubt; see the notes after the results.", "values": {"plasma_frequency_eV": 2.09, "rms_fermi_velocity_1e5_m_per_s": 2.57, "resistivity_times_mean_free_path_1e-16_ohm_m2": 31.0, "lowest_plasma_frequency_eV": 1.68, "highest_plasma_frequency_eV": 2.38, "resistivity_times_mean_free_path_along_best_axis_1e-16_ohm_m2": 24.9, "resistivity_times_mean_free_path_along_worst_axis_1e-16_ohm_m2": 43.3, "spin_polarisation_of_current_percent": 18}, "structure": {"cell": {"a": 6.244, "b": 7.042, "c": 7.513, "alpha": 79.68, "beta": 88.24, "gamma": 63.67}, "sites": [["La", "2i", 0.0578, 0.1876, 0.1521], ["La", "2i", 0.2514, 0.1752, 0.6503], ["La", "2i", 0.4264, 0.5022, 0.253], ["Pt", "2i", 0.2472, 0.8375, 0.4707], ["Cu", "2i", 0.4635, 0.8406, 0.9849]], "relaxed_in": "r²SCAN", "starting_structure": "a calculated one from the Alexandria database"}, "ground_state": {"method": "r²SCAN", "program": "dft", "energy_above_hull_meV_per_atom": 81, "magnetic_order": "ferromagnetic", "kind_of_order_is_decided_in_this_method": false}, "notes_on_the_results": {"notes": ["The plasma frequency is 2.38 eV at 26° from [1−10], 2.16 at 11° from [110] and 1.68 at 17° from c, with a root mean square of 2.09.", "The resistivity times λ is 24.9 × 10⁻¹⁶ Ω m² at 24° from [1−11], 29.9 at 9° from [110] and 43.3 at 20° from c, with a harmonic mean of 31.0.", "The mean plasma frequency is 1.60 eV for the majority spin and 1.34 eV for the minority spin, which add in squares. In these sums the two spins have 0.45 and 0.29 states per eV and atom, with root-mean-square velocities of 2.53 and 2.63 × 10⁵ m/s. With one relaxation time, the current's spin polarisation is 18%, in favour of the majority spin.", "The remaining notes are on the crystal's structure and ground state.", "The magnetic order is undecided, since the lowest states are too close to rank with confidence. DFT often gives a metal weak moments that the real one lacks, so this one's may not be real."]}, "run_times": {"this_property": ["r²SCAN single point with band energies, 13 runs (10 atoms, 336 k-points, spin-polarised): from 3.1 min (bands at 320 k-points) to 7.8 min (bands at 523 k-points) on 16 vCPUs (Intel Xeon), summing to 66 min.", "BoltzTraP2, band interpolation and Boltzmann transport, 4 runs (10 atoms): from 3 s (15 bands, 141 irreducible k-points) to 53 s (16 bands, 3,136 irreducible k-points) on 4 vCPUs (AMD EPYC), summing to 68 s.", "Together these used 18 vCPU-hours."]}}